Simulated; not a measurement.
{"formula": "SmRhIn2", "space_group": "Cmcm", "property": "Bader charges", "method": {"name": "r²SCAN, with Bader's analysis of the density", "program": "our DFT code", "known_error": "In our tests on ten compounds of lanthanides with 4f in the core, our DFT code's charge on the lanthanide was 0.03 to 0.08 e higher than VASP's, and no other element's differed by more."}, "notes": ["A Bader charge is not an oxidation state: in a salt it's usually smaller, and in an alloy it also counts how the atoms share the space.", "Our own script averages the atoms' charges, and gives any maximum of the density on a bond between two like atoms of a non-metal or metalloid to those atoms.", "Electrons between the atoms, as in an electride, count as an atom's unless the density has a maximum there.", "The remaining notes are on the crystal's structure and ground state.", "Sm is calculated as trivalent, with its 4f electrons held in the core, so their moment and levels are left out. Its PAW file is pslibrary's, regenerated with an added f projector that was set by agreement with VASP."], "values": {"mean_charges_e": {"Sm": 1.48, "Rh": -1.28, "In": -0.1}, "mean_basin_volumes_Å3": {"Sm": 19.9, "Rh": 22.9, "In": 22.8}}, "structure": {"cell": {"a": 4.433, "b": 10.182, "c": 7.839}, "sites": [["Sm", "4c", 0, 0.0674, 0.25], ["Rh", "4c", 0, 0.7868, 0.25], ["In", "8f", 0, 0.3546, 0.051]], "relaxed_in": "r²SCAN", "starting_structure": "a measured one from the Crystallography Open Database"}, "ground_state": {"method": "r²SCAN", "program": "our DFT code", "energy_above_hull_meV_per_atom": 0, "magnetic_order_without_4f_moments": "none"}, "run_times": {"this_property": ["Our DFT code, r²SCAN single point with Bader charges (8 atoms, 540 k-points): 63 s on 4 vCPUs (AMD EPYC)."]}}